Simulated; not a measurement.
{"formula": "Ca2WO5", "space_group": "C2", "property": "Pockels effect", "method": {"name": "r²SCAN perturbation theory for χ⁽²⁾, the Raman tensors, the Born charges and the vibrations at Γ, in a clamped cell at 0 K and at low optical frequency", "program": "The DFT code, with our own scripts for combining those by Veithen, Gonze and Ghosez's formula", "known_error": "In our tests on ten bulk crystals with gaps over 1.5 eV in r²SCAN, a main entry was typically 16% from the measured one and 0.6 to 1.3 times it, but three or four times off against films of AlN and GaN, and other entries were rougher."}, "notes": ["r is in Voigt's notation, with x along a, y along b and z normal to both. Symmetry gives the entries that aren't listed, and all change sign in the inverted crystal.", "Each largest value is over all polarisations of the light and directions of the field. The field's sense, which isn't given, is the one that makes r positive, and its parts' signs follow that.", "A field E changes the refractive index n by −n³rE/2.", "The electrons' and the ions' parts are given for the six largest entries only.", "The values leave out spin–orbit coupling.", "The remaining notes are on the crystal's structure and ground state.", "In a wide-gap oxide of Ti, V, Nb, Ta, Mo or W, the gap in r²SCAN is typically 0 to 15% below the measured edge of absorption, by our tests."], "caution": "The crystal's structure or ground state is in some doubt; see the notes after the results.", "values": {"largest_r_pm_per_V": 2.59, "largest_n3r_pm_per_V": 16.1, "largest_n3r_over_the_permittivity_along_the_field_pm_per_V": 1.91, "of_the_largest_r": {"light_polarised": "at θ = 85° from z and φ = 126° from x", "field": "at θ = 86° from z and φ = 139° from x", "electrons_part_pm_per_V": 0.14, "ions_part_pm_per_V": 2.45, "clamped_permittivity_along_the_field": 10.1, "vibrations_that_give_most": [{"frequency_cm-1": 749, "part_pm_per_V": 0.81, "kinetic_energy": "94% on O"}, {"frequency_cm-1": 413, "part_pm_per_V": 0.58, "kinetic_energy": "79% on O and 17% on Ca"}, {"frequency_cm-1": 158, "part_pm_per_V": -0.41, "kinetic_energy": "52% on Ca, 32% on O and 16% on W"}]}, "of_the_largest_n3r_over_the_permittivity": {"light_polarised": "at θ = 83° from z and φ = 111° from x", "field": "at θ = 90° from z and φ = −75° from x", "refractive_index": 1.822, "r_pm_per_V": 2.31, "electrons_part_pm_per_V": -0.52, "ions_part_pm_per_V": 2.83, "clamped_permittivity_along_the_field": 7.3, "vibrations_that_give_most": [{"frequency_cm-1": 749, "part_pm_per_V": 1.55, "kinetic_energy": "94% on O"}, {"frequency_cm-1": 413, "part_pm_per_V": 1.03, "kinetic_energy": "79% on O and 17% on Ca"}]}, "r_pm_per_V": {"r22": 2.23, "r61": 2.07, "r32": 1.24, "r43": 1.0, "r12": 0.59, "r52": -0.24, "r63": -0.04, "r41": -0.01}, "electrons_parts_pm_per_V": {"r22": -0.81, "r61": 0.51, "r32": 0.48, "r43": 0.51, "r12": 0.47, "r52": -0.05}, "ions_parts_pm_per_V": {"r22": 3.04, "r61": 1.56, "r32": 0.76, "r43": 0.49, "r12": 0.12, "r52": -0.19}, "refractive_indices_for_light_polarised": {"along b": 1.811, "at θ = 37° from z and φ = 0° from x": 1.836, "at θ = 53° from z and φ = 180° from x": 1.903}}, "structure": {"cell": {"a": 10.569, "b": 4.235, "c": 6.499, "beta": 124.26}, "sites": [["Ca", "4c", 0.1921, 0, 0.7394], ["W", "2a", 0, 0.0601, 0], ["O", "2a", 0, 0.4825, 0], ["O", "4c", 0.0452, 0.9807, 0.3191], ["O", "4c", 0.2108, -0.0009, 0.1251]], "relaxed_in": "r²SCAN", "starting_structure": "a calculated one from the Alexandria database"}, "ground_state": {"method": "r²SCAN", "program": "dft", "energy_above_hull_meV_per_atom": 71, "magnetic_order": "none"}, "notes_on_the_results": {"notes": ["The electrons' response keeps r²SCAN's own gap, which is about 4.1 eV on its k-mesh, though a mesh can miss the band edges. The cell is clamped, as above its acoustic resonances, so the part that a piezoelectric strain adds is left out.", "The product n³r is largest for about the same light and field as r.", "The remaining notes are on the crystal's structure and ground state.", "Another structure of this formula, one from the Materials Project in space group P2_1/c, lies 29 meV per atom below the crystal."]}, "run_times": {"this_property": ["r²SCAN DFPT Raman tensors and χ⁽²⁾ with their ground state (8 atoms, 48 k-points, 384-point k-mesh for the field's response in a reduced basis): 9.4 min on 16 vCPUs (Intel Xeon).", "r²SCAN DFPT Γ-point phonons, permittivity and Born charges with their ground state (8 atoms, 72 k-points, 96-point k-mesh for the field's response in a reduced basis): 3.4 min on 16 vCPUs (AMD EPYC).", "Together these used 3.4 vCPU-hours."]}}